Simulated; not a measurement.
{"material": "amorphous Sn₀.₆Nb₀.₄O₂.₂ on monolayer WS₂", "family": "amorphous insulators on monolayer channels", "design": {"channel": "WS2", "host": "Sn", "guest": "Nb", "share": 0.4, "nitrogen": 0}, "what": "one periodic stack of amorphous Sn₀.₆Nb₀.₄O₂.₂ and monolayer WS₂, with two interfaces", "formula": "Nb14Sn21W12H8O81S24", "method": "A stack is periodic, with one perfect trigonal prismatic sheet of 12 formula units between the two faces of a film of the insulator. The film was melted and quenched alone by the learned potential PET-MAD, with every mass set to 25 u, and four hydrogens on each face, which extra anions balance (two H₂O in an oxide). Restraints kept it within 21 Å, the anions apart, and each hydrogen on an anion near its face. That potential, with D3's dispersion, laid the sheet on the film and set the stack's height. Then r²SCAN+rVV10 relaxed its atoms for up to about eight steps at Γ, and r²SCAN at one other k-point lined up the sheet and the film's middle by the potentials at their atoms. The insulator's edges are medians over 6 cells of the glass alone, which PET-MAD quenched and r²SCAN relaxed. They are from PBE0 with 1/ε∞ of exact exchange, in one snapshot of PET-MAD's zero-point and 300 K vibrations. The sheet is cut from the 2H crystal, as r²SCAN+rVV10 relaxes that. Its edges are the free sheet's in HSE06, each moved as spin–orbit coupling moves r²SCAN's. The code is our DFT code, but for the crystal, the spin–orbit shifts and the glass's ε∞, which are VASP's.", "check_against_measurements": {"summary": "This method failed its check, against 20 barriers for holes by photoemission on MoS₂ and WS₂ of one or more layers. A change of insulator was 1.31 eV off (root mean square), where 0.5 was allowed and predicting no change gives 1.28. The values were 1.0 eV off, and the worst, one each of TiO₂ and ZnO, 2.5 eV. Three changes of channel on silica were 0.95 eV off, against 0.57. Six conduction edges by internal photoemission were from 0.4 eV too low to 1.4 eV too high. These figures are from before hydrogen was tethered to the anions in the melt. The channel's gap, which the barrier for electrons subtracts, is unchecked, as are the density, the permittivity and the bonds.", "properties": {}}, "caveats": ["The barriers rest on the dipoles of the film's faces, which the potential and the assumed amount of hydrogen set, and the standard errors leave that out. The potential feels no long-range field, and nothing keeps a film unpolarised. So a stack's barriers are for the film's middle, between faces whose own can differ by 2 eV. An insulator that is grown on a sheet may meet it quite differently, and its screening of the sheet's gap isn't included.", "A stack has a gap if r²SCAN gives it over 0.3 eV at its one k-point. The others are averaged in, and the mean is unsound if they are the majority.", "By our own rule, a cell is partly crystallised if its cations' strongest Bragg peak is over half a perfect crystal's. Glassy ones have 0.15 to 0.4 of it, and some lie between.", "The hybrid's gaps of these glasses can miss those of real films by about 2 eV either way. Silica's is 9.9 eV against a measured 8.9 (Afanas'ev and Stesmans, 2000).", "The quick quench leaves defects in some films, such as molecules of water, or silicon with under four anions."], "this_stack": {"electron_barrier_ev": -0.97, "hole_barrier_ev": 3.203, "r2scan_gap_at_one_k_point_ev": 1.18}, "mean_of_all_stacks": {"electron_barrier_ev": -0.591, "hole_barrier_ev": 2.825, "percent_with_a_gap": 87.5}, "partly_crystallised": false, "strongest_bragg_peak_of_the_cations": 0.242, "closest_pair_across_without_hydrogen": {"atoms": "S–O", "angstrom": 2.78}, "hydrogens_on_no_anion": 0, "oxygens_with_two_or_more_hydrogens": 1, "quench_ps": 15.0, "structure_from_learned_potential": {"lattice_angstrom": [[10.97, 0.0, 0.0], [-5.485, 9.5, 0.0], [0.0, 0.0, 27.287]], "sites_fractional": [["W", 0.1678, 0.6591, 0.0588], ["S", 0.8347, 0.3243, 0.0032], ["S", 0.834, 0.3244, 0.1168], ["W", 0.3349, 0.992, 0.0593], ["S", 0.9995, 0.657, 0.0016], ["S", 0.0033, 0.6615, 0.1153], ["W", 0.1675, 0.1579, 0.0594], ["S", 0.8324, 0.8234, 0.0028], ["S", 0.8358, 0.8251, 0.1171], ["W", 0.3336, 0.4912, 0.0597], ["S", 1.0, 0.1574, 0.0024], ["S", 0.0009, 0.1582, 0.117], ["W", 0.5007, 0.8251, 0.0597], ["S", 0.1668, 0.4906, 0.0022], ["S", 0.1658, 0.4915, 0.1159], ["W", 0.5012, 0.3251, 0.0602], ["S", 0.1684, 0.9921, 0.0018], ["S", 0.1677, 0.9915, 0.1163], ["W", 0.667, 0.658, 0.0607], ["S", 0.3354, 0.3255, 0.0026], ["S", 0.3335, 0.3249, 0.1169], ["W", 0.8338, 0.9911, 0.06], ["S", 0.5011, 0.6575, 0.0029], ["S", 0.499, 0.6577, 0.1173], ["W", 0.6676, 0.1575, 0.0599], ["S", 0.3351, 0.8255, 0.0019], ["S", 0.3333, 0.8248, 0.1165], ["W", 0.8347, 0.4919, 0.0597], ["S", 0.503, 0.1604, 0.0026], ["S", 0.501, 0.1579, 0.1172], ["W", 0.0017, 0.8257, 0.0588], ["S", 0.6672, 0.4926, 0.0036], ["S", 0.6686, 0.4915, 0.1176], ["W", 0.0002, 0.3234, 0.0597], ["S", 0.6679, 0.9917, 0.0025], ["S", 0.6672, 0.9915, 0.1172], ["O", 0.6909, 0.4682, 0.2694], ["Nb", 0.2566, 0.7822, 0.7431], ["O", 0.479, 0.3925, 0.5334], ["O", 0.0711, 0.0584, 0.4379], ["Sn", 0.7435, 0.3695, 0.3212], ["O", 0.8651, 0.0797, 0.5201], ["O", 0.4239, 0.7971, 0.7008], ["O", 0.4205, 0.1786, 0.6058], ["O", 0.5147, 0.9619, 0.3817], ["Sn", 0.8912, 0.9841, 0.683], ["O", 0.0209, 0.5284, 0.4158], ["O", 0.0033, 0.5607, 0.3098], ["Nb", 0.356, 0.9892, 0.6281], ["O", 0.5409, 0.6907, 0.6312], ["O", 0.4569, 0.2173, 0.4505], ["Sn", 0.14, 0.902, 0.5368], ["O", 0.5399, 0.1866, 0.8005], ["O", 0.8638, 0.0125, 0.2621], ["Nb", 0.1521, 0.3462, 0.6331], ["O", 0.1352, 0.2953, 0.5569], ["O", 0.1165, 0.3284, 0.4659], ["O", 0.1239, 0.8398, 0.4652], ["O", 0.8271, 0.2885, 0.7325], ["O", 0.5585, 0.044, 0.6304], ["Sn", 0.993, 0.3203, 0.4093], ["O", 0.7456, 0.9917, 0.3487], ["Nb", 0.8069, 0.2242, 0.5261], ["O", 0.1483, 0.6019, 0.7686], ["Sn", 0.7266, 0.8391, 0.2968], ["O", 0.361, 0.9712, 0.5374], ["O", 0.9485, 0.4141, 0.5099], ["O", 0.7679, 0.4219, 0.9224], ["O", 0.3215, 0.9767, 0.6944], ["O", 0.1245, 0.4092, 0.6913], ["O", 0.3725, 0.4637, 0.279], ["O", 0.8218, 0.2177, 0.5921], ["O", 0.1312, 0.5007, 0.5954], ["O", 0.1331, 0.849, 0.7554], ["O", 0.2104, 0.594, 0.2192], ["O", 0.4831, 0.2963, 0.8889], ["O", 0.8344, 0.6309, 0.4628], ["Nb", 0.7818, 0.8802, 0.5545], ["O", 0.0713, 0.3263, 0.2736], ["O", 0.9001, 0.6798, 0.6406], ["O", 0.2856, 0.1982, 0.6944], ["O", 0.816, 0.2913, 0.2658], ["O", 0.663, 0.1381, 0.8891], ["O", 0.1629, 0.8974, 0.6093], ["Sn", 0.4676, 0.3264, 0.6653], ["O", 0.5438, 0.2224, 0.3458], ["O", 0.8934, 0.4269, 0.6504], ["Nb", 0.4044, 0.0171, 0.3451], ["O", 0.398, 0.9692, 0.2849], ["O", 0.7314, 0.8464, 0.4326], ["O", 0.1795, 0.4715, 0.3733], ["O", 0.8507, 0.2898, 0.3568], ["Nb", 0.1968, 0.0482, 0.741], ["Sn", 0.5154, 0.5462, 0.5774], ["O", 0.3897, 0.8861, 0.7906], ["O", 0.6149, 0.8964, 0.5654], ["O", 0.2349, 0.113, 0.5231], ["Nb", 0.1079, 0.9338, 0.4052], ["O", 0.5702, 0.7811, 0.248], ["O", 0.7114, 0.4697, 0.3769], ["Sn", 0.7435, 0.2112, 0.661], ["Nb", 0.15, 0.6339, 0.3566], ["O", 0.0372, 0.2017, 0.3584], ["Sn", 0.0321, 0.6136, 0.6159], ["O", 0.2784, 0.1279, 0.7953], ["Sn", 0.4469, 0.2026, 0.5258], ["O", 0.5521, 0.5179, 0.4311], ["Sn", 0.8824, 0.1651, 0.3051], ["O", 0.9442, 0.8087, 0.3758], ["O", 0.3911, 0.6072, 0.539], ["O", 0.8499, 0.5487, 0.7309], ["O", 0.6891, 0.6932, 0.5413], ["O", 0.0259, 0.1595, 0.6437], ["O", 0.2461, 0.0503, 0.36], ["O", 0.7663, 0.4221, 0.8212], ["O", 0.7749, 0.7809, 0.7076], ["Nb", 0.5372, 0.8508, 0.6475], ["O", 0.658, 0.6851, 0.3433], ["Sn", 0.378, 0.6381, 0.2581], ["O", 0.5401, 0.9045, 0.472], ["Sn", 0.4181, 0.813, 0.5304], ["Sn", 0.9996, 0.4838, 0.7186], ["O", 0.2143, 0.8166, 0.3783], ["O", 0.3645, 0.8113, 0.6064], ["O", 0.7256, 0.0134, 0.6791], ["Nb", 0.5081, 0.352, 0.4017], ["O", 0.5833, 0.4567, 0.7241], ["Sn", 0.0181, 0.4655, 0.2461], ["O", 0.8047, 0.1647, 0.4436], ["Sn", 0.7456, 0.6737, 0.4066], ["Nb", 0.6621, 0.3107, 0.8758], ["O", 0.9166, 0.5268, 0.2029], ["Sn", 0.1805, 0.4778, 0.5234], ["Sn", 0.0743, 0.1433, 0.5036], ["O", 0.2152, 0.6621, 0.4959], ["O", 0.3044, 0.6843, 0.3177], ["O", 0.974, 0.9339, 0.5292], ["O", 0.5959, 0.2493, 0.6897], ["Sn", 0.6769, 0.3481, 0.7569], ["Sn", 0.0003, 0.6177, 0.4775], ["O", 0.0216, 0.6846, 0.5488], ["O", 0.0177, 0.035, 0.7384], ["O", 0.1322, 0.6687, 0.6796], ["Nb", 0.6693, 0.9723, 0.42], ["O", 0.3503, 0.3217, 0.368], ["O", 0.6369, 0.2123, 0.522], ["O", 0.8296, 0.739, 0.2595], ["O", 0.3481, 0.4051, 0.6284], ["O", 0.8355, 0.8921, 0.6171], ["O", 0.6237, 0.4967, 0.6302], ["Nb", 0.7598, 0.6157, 0.6859], ["Sn", 0.222, 0.3538, 0.3269], ["H", 0.8179, 0.4732, 0.2118], ["H", 0.7812, 0.6327, 0.2628], ["H", 0.8617, 0.7666, 0.2263], ["H", 0.6023, 0.4615, 0.2786], ["H", 0.7092, 0.1209, 0.9158], ["H", 0.4578, 0.9849, 0.7975], ["H", 0.4584, 0.3405, 0.9143], ["H", 0.4424, 0.1707, 0.8009]]}, "structure_after_r2scan": {"lattice_angstrom": [[10.97, 0.0, 0.0], [-5.485, 9.5, 0.0], [0.0, 0.0, 27.287]], "sites_fractional": [["W", 0.235, 0.6614, 0.0661], ["S", 0.9022, 0.3277, 0.0098], ["S", 0.9034, 0.3307, 0.125], ["W", 0.4015, 0.9945, 0.0671], ["S", 0.0678, 0.6615, 0.0086], ["S", 0.0693, 0.6618, 0.1231], ["W", 0.2342, 0.1608, 0.0667], ["S", 0.9011, 0.8288, 0.0095], ["S", 0.9011, 0.8271, 0.1245], ["W", 0.4018, 0.4948, 0.066], ["S", 0.0671, 0.1609, 0.0096], ["S", 0.0685, 0.1613, 0.1248], ["W", 0.5678, 0.8283, 0.067], ["S", 0.2339, 0.4936, 0.0088], ["S", 0.2372, 0.4956, 0.1234], ["W", 0.5674, 0.3275, 0.066], ["S", 0.2351, 0.9946, 0.0093], ["S", 0.2343, 0.9943, 0.1243], ["W", 0.7339, 0.6615, 0.0666], ["S", 0.4003, 0.327, 0.0087], ["S", 0.4016, 0.3283, 0.1238], ["W", 0.9012, 0.9949, 0.0674], ["S", 0.5684, 0.6627, 0.009], ["S", 0.5668, 0.6607, 0.1242], ["W", 0.7354, 0.162, 0.0675], ["S", 0.4021, 0.8289, 0.0091], ["S", 0.4002, 0.8266, 0.1245], ["W", 0.9014, 0.4952, 0.0664], ["S", 0.5686, 0.1601, 0.0094], ["S", 0.5678, 0.1623, 0.1244], ["W", 0.0681, 0.8279, 0.0665], ["S", 0.7346, 0.4959, 0.0089], ["S", 0.7324, 0.4935, 0.1228], ["W", 0.0685, 0.3278, 0.0672], ["S", 0.7351, 0.9956, 0.0098], ["S", 0.7342, 0.9945, 0.1249], ["O", 0.6672, 0.4711, 0.2697], ["Nb", 0.2366, 0.7813, 0.741], ["O", 0.4654, 0.3937, 0.5307], ["O", 0.0502, 0.0589, 0.4366], ["Sn", 0.7279, 0.3785, 0.3207], ["O", 0.8447, 0.0797, 0.5189], ["O", 0.4049, 0.7974, 0.6981], ["O", 0.4041, 0.1785, 0.6032], ["O", 0.4948, 0.9636, 0.3828], ["Sn", 0.8717, 0.9822, 0.6805], ["O", 1.0, 0.5292, 0.4148], ["O", 0.9727, 0.5552, 0.3101], ["Nb", 0.3383, 0.9896, 0.6264], ["O", 0.5166, 0.6869, 0.6283], ["O", 0.4304, 0.2151, 0.4478], ["Sn", 0.1208, 0.9039, 0.5355], ["O", 0.5185, 0.177, 0.7922], ["O", 0.8408, 0.0158, 0.2618], ["Nb", 0.1337, 0.3446, 0.6308], ["O", 0.1149, 0.2955, 0.5548], ["O", 0.0982, 0.3303, 0.4638], ["O", 0.1034, 0.8416, 0.4642], ["O", 0.8098, 0.2859, 0.7293], ["O", 0.5388, 0.0423, 0.6297], ["Sn", 0.9746, 0.3241, 0.4073], ["O", 0.7255, 0.9941, 0.3486], ["Nb", 0.786, 0.2248, 0.5228], ["O", 0.1279, 0.5998, 0.7663], ["Sn", 0.7027, 0.8414, 0.2958], ["O", 0.3414, 0.9719, 0.5355], ["O", 0.9296, 0.4158, 0.5083], ["O", 0.7703, 0.363, 0.9213], ["O", 0.3027, 0.9763, 0.6928], ["O", 0.1069, 0.4092, 0.6886], ["O", 0.3481, 0.4708, 0.2761], ["O", 0.7969, 0.218, 0.5891], ["O", 0.1148, 0.502, 0.5934], ["O", 0.1126, 0.8478, 0.7528], ["O", 0.1808, 0.5977, 0.2174], ["O", 0.4835, 0.2658, 0.8888], ["O", 0.8145, 0.6321, 0.4618], ["Nb", 0.7612, 0.8798, 0.5523], ["O", 0.0466, 0.3314, 0.2726], ["O", 0.8823, 0.6785, 0.6396], ["O", 0.2674, 0.1981, 0.6909], ["O", 0.7896, 0.2911, 0.265], ["O", 0.6498, 0.1017, 0.8678], ["O", 0.144, 0.8978, 0.6078], ["Sn", 0.4502, 0.3269, 0.6628], ["O", 0.5261, 0.228, 0.3455], ["O", 0.8783, 0.4268, 0.6475], ["Nb", 0.3869, 0.0221, 0.346], ["O", 0.3823, 0.9713, 0.2865], ["O", 0.7133, 0.8479, 0.4323], ["O", 0.1601, 0.4761, 0.3717], ["O", 0.8264, 0.289, 0.3567], ["Nb", 0.1792, 0.048, 0.7385], ["Sn", 0.4955, 0.5452, 0.5746], ["O", 0.3701, 0.8852, 0.7879], ["O", 0.5953, 0.8978, 0.5645], ["O", 0.2149, 0.1153, 0.5218], ["Nb", 0.0872, 0.9342, 0.4034], ["O", 0.5449, 0.7888, 0.2486], ["O", 0.6918, 0.4742, 0.3767], ["Sn", 0.7263, 0.2111, 0.6587], ["Nb", 0.1265, 0.6359, 0.3546], ["O", 0.0175, 0.2052, 0.3565], ["Sn", 0.0155, 0.6148, 0.6143], ["O", 0.257, 0.1291, 0.7928], ["Sn", 0.4261, 0.2016, 0.5231], ["O", 0.5313, 0.5185, 0.4295], ["Sn", 0.8598, 0.1691, 0.3041], ["O", 0.9232, 0.809, 0.3741], ["O", 0.3711, 0.606, 0.536], ["O", 0.8294, 0.5452, 0.7284], ["O", 0.6666, 0.6937, 0.5381], ["O", 0.0026, 0.1578, 0.6408], ["O", 0.2265, 0.0534, 0.3592], ["O", 0.7531, 0.4109, 0.8189], ["O", 0.7538, 0.7801, 0.7058], ["Nb", 0.5202, 0.8497, 0.6458], ["O", 0.6359, 0.6886, 0.3427], ["Sn", 0.3521, 0.6434, 0.2534], ["O", 0.5244, 0.9075, 0.4721], ["Sn", 0.3984, 0.8129, 0.529], ["Sn", 0.9807, 0.4821, 0.7164], ["O", 0.1933, 0.8181, 0.3781], ["O", 0.3447, 0.8111, 0.6039], ["O", 0.7088, 0.0145, 0.6771], ["Nb", 0.4851, 0.3525, 0.3993], ["O", 0.5641, 0.4561, 0.7219], ["Sn", 0.9893, 0.4665, 0.243], ["O", 0.7894, 0.1675, 0.4426], ["Sn", 0.7246, 0.6745, 0.4055], ["Nb", 0.6607, 0.2823, 0.8722], ["O", 0.8912, 0.5463, 0.2077], ["Sn", 0.1603, 0.4783, 0.5214], ["Sn", 0.0535, 0.1438, 0.5019], ["O", 0.1961, 0.6639, 0.4946], ["O", 0.2754, 0.6846, 0.3139], ["O", 0.9547, 0.9354, 0.5285], ["O", 0.5827, 0.2549, 0.6858], ["Sn", 0.6595, 0.348, 0.7548], ["Sn", 0.9812, 0.62, 0.4762], ["O", 0.0019, 0.6854, 0.5475], ["O", 0.9997, 0.0349, 0.735], ["O", 0.1144, 0.6684, 0.6776], ["Nb", 0.6523, 0.9747, 0.4192], ["O", 0.3306, 0.3274, 0.3644], ["O", 0.6165, 0.213, 0.5176], ["O", 0.8042, 0.7436, 0.258], ["O", 0.3292, 0.4025, 0.6249], ["O", 0.8132, 0.8866, 0.6153], ["O", 0.6053, 0.4981, 0.6279], ["Nb", 0.7395, 0.6152, 0.684], ["Sn", 0.2005, 0.3592, 0.3241], ["H", 0.7911, 0.4863, 0.214], ["H", 0.7583, 0.6382, 0.2615], ["H", 0.8409, 0.7718, 0.2251], ["H", 0.5754, 0.4587, 0.2777], ["H", 0.696, 0.0747, 0.8919], ["H", 0.4425, 0.9833, 0.7948], ["H", 0.4613, 0.2967, 0.9188], ["H", 0.427, 0.1714, 0.7974]]}, "definitions": "The barrier for holes is the channel's valence edge less the insulator's, and that for electrons is the insulator's conduction edge less the channel's. By our own rule, the glass's valence edge passes over one filled level for every 20 anions, which in oxides usually puts it 0.2 to 0.7 eV under the highest, and with nitrogen can put it further. Its conduction edge passes over up to as many empty levels that are spread over fewer than ten atoms.", "run_times": ["r²SCAN and HSE06 on the channel in our DFT code, 2 runs (3 to 12 atoms): 22 to 28 s each on 16 vCPUs (AMD EPYC, Intel Xeon).", "melt, quench and vibrations of the glass with PET-MAD, 6 runs (112 atoms): 1,135 to 2,497 s each on 4 vCPUs (AMD EPYC, Intel Xeon).", "r²SCAN relaxation of the glass in our DFT code, 6 runs (112 atoms): 429 to 969 s each on 16 vCPUs (AMD EPYC, Intel Xeon).", "levels of the glass in our DFT code, once with HSE06 and twice with dielectric-dependent PBE0, 6 runs (112 atoms): 413 to 642 s each on 16 vCPUs (AMD EPYC).", "melt and quench of the film with PET-MAD, 16 runs (124 atoms): 778 to 4,489 s each on 4 vCPUs (AMD EPYC, Intel Xeon).", "relaxation of the sheet on the film with PET-MAD and D3, 16 runs (160 atoms): 489 to 1,109 s each on 4 vCPUs (AMD EPYC).", "r²SCAN+rVV10 relaxation of the stack in our DFT code, 16 runs (160 atoms): 60 to 154 s each on 16 vCPUs (AMD EPYC, Intel Xeon)."]}